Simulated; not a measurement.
{"formula": "Cu6Sn5", "space_group": "C2/c", "property": "relaxed structure and ground state", "method": {"name": "LAK", "program": "VASP 6.6.1", "in_general": "The crystal is relaxed with density functional theory in VASP, a plane-wave PAW code, using LAK, a meta-GGA functional, with spin. DFT starts from a learned potential's guess (PET-MAD or PET-OMat) where that lies near the starting structure, and from the starting structure too where the guess goes far. A few collinear magnetic orders are tried wherever a moment survives, and the relaxation keeps the starting symmetry unless such an order lowers it. All this is at 0 K, for perfectly ordered crystals, without zero-point energy, spin–orbit coupling, a Hubbard U or long-range dispersion forces. VASP gives the energies, forces and stresses, and our own optimiser moves the atoms and the cell, with the stress corrected for the finite cutoff."}, "values": {"volume_Å3_per_atom": 18.9, "density_g_per_cm3": 7.78, "formation_energy_eV_per_atom": 0.117, "band_gap_eV": 0.0, "magnetic_order": "none"}, "structure": {"cell": {"a": 11.241, "b": 7.443, "c": 10.053, "beta": 98.57}, "sites": [["Cu", "4a", 0, 0, 0], ["Cu", "4e", 0, 0.1616, 0.25], ["Cu", "8f", 0.1019, 0.4755, 0.2036], ["Cu", "8f", 0.193, 0.0043, 0.8914], ["Sn", "4e", 0, 0.801, 0.25], ["Sn", "8f", 0.1094, 0.3382, 0.4695], ["Sn", "8f", 0.2143, 0.1561, 0.1427]], "relaxed_in": "LAK", "starting_structure": "a measured one from the Crystallography Open Database", "before_relaxation": {"space_group": "C2/c", "cell": {"a": 11.036, "b": 7.288, "c": 9.841, "beta": 98.81}, "sites": [["Cu", "4a", 0, 0, 0], ["Cu", "4e", 0, 0.1667, 0.25], ["Cu", "8f", 0.1, 0.4862, 0.2], ["Cu", "8f", 0.1959, 0.0069, 0.8917], ["Sn", "4e", 0, 0.8057, 0.25], ["Sn", "8f", 0.1083, 0.3472, 0.4666], ["Sn", "8f", 0.2116, 0.1667, 0.1442]]}}, "measured": ["Measured at an unlisted temperature: a = 11.036 Å, b = 7.288 Å, c = 9.841 Å and β = 98.81° (Larsson et al., Acta Crystallographica B, 1994; COD 2101211). The relaxed volume is 6.3% larger. In the measured cell, the relaxed fractional coordinates put every atom within 0.09 Å of its measured place."], "notes_on_the_results": {"notes": ["Relaxed Cu₆Sn₅: space group C2/c, 22 atoms in the primitive cell, 18.90 Å³ per atom, 7.78 g/cm³", "Neighbours: Cu1 has 4 Cu (2 at 2.57 and 2 at 2.79 Å) and 6 Sn (2 at 2.84, 2 at 2.86 and 2 at 2.92 Å). Cu2 has 6 Cu (2 at 2.67, 2 at 2.71 and 2 at 2.79 Å) and 5 Sn (1 at 2.68, 2 at 2.70 and 2 at 2.78 Å). Cu3 and Cu4 have 3 Cu at 2.57 to 2.71 Å and 6 Sn at 2.74 to 2.91 Å. Sn1 has 7 Cu at 2.68 to 2.92 Å and 4 Sn (2 at 3.40 and 2 at 3.41 Å). Sn2 and Sn3 have 7 Cu at 2.70 to 2.91 Å and 3 Sn at 3.39 to 3.41 Å.", "Formation energy: 0.117 eV per atom, from fcc Cu (space group Fm-3m) and grey Sn (space group Fd-3m).", "Magnetism: no moments. No lower state came from starting with parallel spins.", "Band gap (LAK): none, so it is a metal. The density of states at the Fermi level, averaged over about 0.1 eV, is 0.32 per eV per atom."]}, "run_times": {"this_calculation": ["The learned potential PET-MAD, first guess at the structure, which DFT may not use (22 atoms): 21 s on 4 vCPUs (Intel Xeon).", "VASP, LAK single point, 4 runs (22 atoms): from 11 min (18 k-points, spin-polarised, light settings) to 30 min (72 k-points, spin-polarised, light settings) on 16 vCPUs, summing to 84 min.", "The learned potential PET-OMat, finite-difference Hessian to precondition DFT's relaxation, 2 runs (22 atoms): 8 to 10 s each on 4 vCPUs.", "VASP, LAK relaxation (22 atoms, 48 k-points, 9 steps): 85 min on 16 vCPUs (Intel Xeon).", "VASP, LAK relaxation (22 atoms, 120 k-points, 6 steps): 45 min on 32 vCPUs (AMD EPYC).", "VASP, LAK single point with band energies (22 atoms, 120 k-points, bands at 86 k-points): 27 min on 32 vCPUs (AMD EPYC).", "Together these used 83 vCPU-hours."]}}